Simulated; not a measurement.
{"formula": "Ca2Fe2O5", "space_group": "Fmmm", "property": "magnetic ground state among collinear orders", "method": {"name": "r²SCAN+U (U = 2.5 eV on Fe)", "program": "dft", "known_error": "On oxides and halides with a U in our tests, it told rightly whether a magnet has a net moment or is an antiferromagnet in 158 of 184, missed measured ordered moments by 0.3 μB on average, and gave an order to 10 of 11 that really have none. Its competing phases and elements may have used any of our builds. Put on one zero, their energies agreed within 0.13 meV per atom in nine of ten, but about one magnetic run in fifty ended in another state."}, "notes": ["The moments are spins alone, and a site's is that within a sphere whose radius is about 0.4 of its atom's shortest bond.", "A label such as Fe1 counts that element's sites, in the structure's order.", "In our tests on oxides, the gap in r²SCAN with a U missed measured ones by 0.5 eV on average, and was about as often too wide as too narrow."], "caution": "Some of these results are doubtful; see the notes after them.", "structure": {"cell": {"a": 7.761, "b": 7.921, "c": 14.671}, "sites": [["Ca", "16m", 0, 0.2218, 0.1441], ["Fe", "8d", 0.25, 0, 0.25], ["Fe", "8g", 0.3177, 0, 0], ["O", "8f", 0.25, 0.25, 0.25], ["O", "8h", 0, 0.3304, 0], ["O", "8i", 0, 0, 0.2704], ["O", "16n", 0.2011, 0, 0.1093]], "relaxed_in": "r²SCAN+U (U = 2.5 eV on Fe)", "starting_structure": "a calculated one from the Materials Project"}, "values": {"magnetic_order": "antiferromagnetic", "kind_of_order_is_decided_in_this_method": true, "net_moment_μB_per_formula_unit": 0.0, "site_moments_μB": {"Fe1": [3.88, -3.88], "Fe2": [3.68, -3.68], "O4": [0.12, -0.12]}, "list_of_orders": [{"order": "the ground state's order (spins opposed in all of the Fe2–Fe2 pairs at 2.86 Å, all of the Fe1–Fe2 pairs at 3.72 Å, all of the Fe1–Fe1 pairs at 3.90 Å and all at 3.96 Å)", "energy_meV_per_magnetic_atom": -199}, {"order": "spins opposed in all of the Fe2–Fe2 pairs at 2.86 Å, half of the Fe1–Fe2 pairs at 3.72 Å, all of the Fe1–Fe1 pairs at 3.90 Å and all at 3.96 Å", "energy_meV_per_magnetic_atom": -161}, {"order": "spins opposed in all of the Fe2–Fe2 pairs at 2.86 Å, all of the Fe1–Fe2 pairs at 3.72 Å, all of the Fe1–Fe1 pairs at 3.90 Å and none at 3.96 Å", "energy_meV_per_magnetic_atom": -154}, {"order": "parallel spins", "energy_meV_per_magnetic_atom": 0}]}, "ground_state": {"method": "r²SCAN+U", "program": "dft", "energy_above_hull_meV_per_atom": 18}, "notes_on_the_results": {"notes": ["By their coarse meshes of k-points, the list's energies can be several meV off.", "The crystal's relaxation began in space group C2/m with 18 atoms in the primitive cell, and ended within 0.03 Å of the higher symmetry of space group Fmmm.", "The crystal lies 18 meV per atom above another structure of this formula, a measured one (COD 7229416) in space group Pnma.", "Spins are opposed in all of the Fe2–Fe2 pairs at 2.83 Å and in all of the Fe1–Fe2 pairs at 3.71 Å. The pairs that O bridges at over 140° are Fe–O–Fe at 3.71 to 3.96 Å (140 to 180°), all opposed.", "This is the lowest state found from 15 collinear starts. The list's distances and energies, per Fe, are from rougher runs with fewer k-points, on the structure relaxed from parallel spins. With the two compared states relaxed and with the full k-points, this state lies 205 meV per Fe below parallel spins. The list leaves out further states, from −146 up."]}}